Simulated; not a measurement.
{"formula": "ScZrIrPt", "space_group": "F-43m", "property": "relaxed structure and formation energy", "method": {"name": "r²SCAN", "program": "our DFT code", "known_error": "On alloys and other crystals with few anions or none in our tests, it missed measured formation enthalpies by 0.05 eV per atom and volumes by 1.5% on average. Its competing phases and elements may have used any of our builds. Put on one zero, their energies agreed within 0.13 meV per atom in nine of ten, but about one magnetic run in fifty ended in another state."}, "notes": ["A learned potential took the relaxation's first steps, and DFT finished it. No distortion of lower symmetry was looked for, except any that an order of spins or orbitals brings, so the crystal may be unstable against one.", "The values with spin–orbit coupling rest on a further run, with no atom moved. All the others leave it out. In our tests on six compounds, our DFT code and VASP differed by 0.01 eV per atom on average in the coupling's effect on the formation energy.", "The hull is built from a list of measured and predicted phases of these elements, in the same method. Most of those were relaxed by a learned potential and then loosely by DFT, which in a few left the potential's cell as it was.", "In our tests the cohesive energies of 22 transition metals missed by 0.4 eV per atom on average, and a compound carries its elements' errors in proportion.", "The states at the Fermi level are averaged over about 0.1 eV.", "The formation energy is relative to hcp Sc (ferromagnetic in r²SCAN, unlike the real metal; the moments lower that metal by about 40 meV per Sc atom), ω-Zr (lower in r²SCAN than its usual form), fcc Ir and fcc Pt.", "Our list of phases has no other structure of this formula, so none was compared."], "structure": {"cell": {"a": 6.577}, "sites": [["Sc", "4a", 0, 0, 0], ["Zr", "4b", 0.5, 0.5, 0.5], ["Ir", "4c", 0.25, 0.25, 0.25], ["Pt", "4d", 0.75, 0.75, 0.75]], "relaxed_in": "r²SCAN", "before_relaxation": {"source": "a calculated one from the Alexandria database", "space_group": "F-43m", "cell": {"a": 6.612}, "sites": [["Sc", "4a", 0, 0, 0], ["Zr", "4b", 0.5, 0.5, 0.5], ["Ir", "4c", 0.25, 0.25, 0.25], ["Pt", "4d", 0.75, 0.75, 0.75]]}}, "values": {"formation_energy_eV_per_atom": -1.052, "energy_above_hull_meV_per_atom": 112, "cohesive_energy_eV_per_atom": 6.68, "band_gap_eV": 0.0, "states_at_fermi_level_per_eV_per_atom": 0.67, "unenhanced_sommerfeld_coefficient_mJ_per_K2_per_mol_of_atoms": 1.58, "density_g_per_cm3": 12.22, "volume_Å3_per_atom": 17.78, "magnetic_order": "none", "formation_energy_with_spin_orbit_eV_per_atom": -1.032, "band_gap_with_spin_orbit_eV": 0.0, "states_at_fermi_level_with_spin_orbit_per_eV_per_atom": 0.69, "dimensions_of_bonding": 3, "is_polar": false, "nearest_neighbours_Å": {"Sc–Ir": 2.85, "Sc–Pt": 2.85, "Zr–Ir": 2.85}, "neighbours": {"Sc": "4 Ir at 2.85 Å, 4 Pt at 2.85 Å and 6 Zr at 3.29 Å", "Zr": "4 Ir at 2.85 Å, 4 Pt at 2.85 Å and 6 Sc at 3.29 Å", "Ir": "4 Sc at 2.85 Å, 4 Zr at 2.85 Å and 6 Pt at 3.29 Å", "Pt": "4 Sc at 2.85 Å, 4 Zr at 2.85 Å and 6 Ir at 3.29 Å"}, "lowest_mixture_of_other_formulas": [{"formula": "ScIr", "space_group": "Pm-3m", "share_of_atoms": 0.5, "formation_energy_eV_per_atom": -1.122, "structure_is_from": "the Materials Project"}, {"formula": "ZrPt", "space_group": "Cmcm", "share_of_atoms": 0.5, "formation_energy_eV_per_atom": -1.207, "structure_is_from": "the Materials Project"}], "energy_above_that_mixture_meV_per_atom": 112}, "notes_on_the_results": {"notes": ["No lower state came from starting with parallel or opposed spins."]}, "run_times": {"relaxation_and_ground_state": ["The learned potential PET-MAD, first guess at the structure, which DFT may not use (4 atoms): 15 s on 4 vCPUs (Intel Xeon).", "Our DFT code, r²SCAN single point, 8 runs: from 5 s (4 atoms, 432 k-points, light settings) to 24 s (8 atoms, 256 k-points, spin-polarised, light settings) on 4 vCPUs, summing to 84 s.", "Our DFT code, r²SCAN relaxation, 2 runs (4 atoms): 11 s (8×8×8 k-mesh, 4 steps) and 17 s (14×14×14 k-mesh, 3 steps) on 4 vCPUs.", "Our DFT code, r²SCAN single point with band energies (4 atoms, 9×9×9 k-mesh, bands at 108 k-points): 9 s on 4 vCPUs (AMD EPYC).", "Our DFT code, r²SCAN single point with density of states (4 atoms, 2,000 k-points): 8 s on 4 vCPUs (AMD EPYC).", "Our DFT code, r²SCAN+SOC single point with density of states (4 atoms, 2,000 k-points): 12 s on 16 vCPUs (AMD EPYC).", "Together these used 13 vCPU-minutes."]}}